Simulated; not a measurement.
{"formula": "BaB4O7", "space_group": "Pmn2_1", "property": "phonon spectrum", "method": {"name": "harmonic phonons by finite displacements in r²SCAN", "program": "The DFT code for the forces and phonopy 4.13 for the interpolation, with our own scripts for the force constants and sums", "known_error": "In our tests of r²SCAN on insulators without moments, the highest optical frequency at Γ, without any longitudinal shift, was typically 1.3% from the measured one (91 crystals) and the entropy at 298 K 1.2% (62), with nine in ten within about 6 and 4%, but one soft polar mode was 30% too low."}, "notes": ["The force constants are from frozen waves at 8 distinct wavevectors, on a superlattice that is at least 8 Å across.", "The LO–TO splitting is from Born charges and ε∞ found by perturbation theory with r²SCAN.", "The optical frequencies at Γ are without the shift of the longitudinal modes.", "On a superlattice under 10 Å across the displacements may be off by 5% or more, since it has few of the long waves on which they rest.", "The sums over the modes are given whether or not the crystal survives to each temperature, and leave out anharmonicity and thermal expansion.", "An instability between the calculated wavevectors could be missed, as could a weak one to a uniform strain.", "The Debye temperature is that of a Debye spectrum with the same mean frequency, and can lie far from the usual one, which rests on the sound waves.", "The dispersion's lines are in the reciprocal axes of the conventional cell, and run from Γ up to the wave that doubles the primitive cell. A point with * is interpolated, which is least sure for the lowest branches, and can make a real mode imaginary. At ζ = 0 the longitudinal modes have their shift for that direction. On a superlattice under 10 Å across, a low mode with * can be off by half or more, as one was in our test of HfVGe.", "Wavevectors q are in the reciprocal axes of the conventional cell.", "The remaining notes are on the crystal's structure and ground state.", "The gap in r²SCAN is typically 20 to 30% too narrow, by our tests."], "structure": {"cell": {"a": 10.951, "b": 4.52, "c": 4.301}, "sites": [["Ba", "2a", 0, 0.2199, 0], ["B", "4b", 0.1232, 0.6752, 0.4689], ["B", "4b", 0.2481, 0.8219, -0.0026], ["O", "2a", 0, 0.7529, 0.5701], ["O", "4b", 0.1377, 0.7347, 0.1404], ["O", "4b", 0.1482, 0.3656, 0.5344], ["O", "4b", 0.2174, 0.8766, 0.6441]], "relaxed_in": "r²SCAN", "starting_structure": "a calculated one from the Alexandria database"}, "values": {"has_imaginary_modes": false, "highest_frequency_cm-1": 1346, "optical_frequencies_at_gamma_cm-1": [93, 99, 138, 142, 145, 154, 176, 178, 253, 259, 269, 276, 282, 295, 297, 332, 353, 415, 418, 418, 422, 473, 491, 505, 507, 513, 529, 554, 588, 593, 594, 605, 608, 610, 614, 641, 671, 672, 673, 687, 722, 737, 748, 774, 780, 790, 790, 863, 866, 870, 915, 920, 923, 948, 950, 976, 986, 992, 1010, 1028, 1059, 1064, 1065, 1101, 1113, 1136, 1149, 1219, 1344], "highest_longitudinal_frequency_at_gamma_cm-1": 1346, "frequencies_at_zone_boundary_cm-1": {"q = (1/2, 0, 0)": [73, 73, 78, 78, 109, 109, 137, 137, 162, 162, 210, 210, 265, 265, 278, 278, 309, 309, 348, 348, 394, 394, 429, 429, 491, 491, 512, 512, 534, 534, 554, 554, 591, 591, 603, 603, 611, 611, 665, 665, 681, 681, 707, 707, 745, 745, 780, 780, 789, 789, 867, 867, 895, 895, 923, 923, 960, 960, 989, 989, 1018, 1018, 1059, 1059, 1077, 1077, 1107, 1107, 1143, 1143, 1341, 1341], "q = (0, 1/2, 0)": [99, 102, 103, 110, 122, 131, 182, 185, 207, 234, 235, 247, 251, 298, 310, 319, 328, 347, 383, 394, 399, 410, 427, 427, 437, 441, 446, 502, 520, 531, 554, 568, 583, 585, 609, 609, 614, 619, 636, 647, 649, 695, 700, 709, 716, 734, 759, 778, 782, 798, 849, 874, 878, 896, 920, 939, 948, 982, 986, 1005, 1009, 1023, 1030, 1069, 1102, 1110, 1159, 1181, 1189, 1208, 1214, 1223], "q = (1/2, 0, 1/2)": [99, 99, 104, 104, 130, 130, 204, 204, 227, 227, 238, 238, 278, 278, 300, 300, 310, 310, 380, 380, 408, 408, 421, 421, 462, 462, 507, 507, 516, 516, 542, 542, 588, 588, 622, 622, 628, 628, 652, 652, 674, 674, 690, 690, 711, 711, 732, 732, 778, 778, 816, 816, 909, 909, 949, 949, 972, 972, 1023, 1023, 1027, 1027, 1042, 1042, 1128, 1128, 1178, 1178, 1198, 1198, 1203, 1203], "q = (0, 0, 1/2)": [101, 101, 102, 102, 128, 128, 214, 214, 227, 227, 235, 235, 278, 278, 287, 287, 313, 313, 380, 380, 412, 412, 422, 422, 474, 474, 490, 490, 524, 524, 534, 534, 592, 592, 616, 616, 641, 641, 648, 648, 679, 679, 681, 681, 720, 720, 720, 720, 790, 790, 807, 807, 920, 920, 941, 941, 980, 980, 1012, 1012, 1029, 1029, 1047, 1047, 1130, 1130, 1172, 1172, 1194, 1194, 1210, 1210], "q = (1/2, 1/2, 0)": [102, 102, 104, 104, 127, 127, 188, 188, 200, 200, 250, 250, 286, 286, 302, 302, 367, 367, 377, 377, 402, 402, 412, 412, 429, 429, 504, 504, 510, 510, 576, 576, 579, 579, 605, 605, 619, 619, 626, 626, 684, 684, 707, 707, 728, 728, 757, 757, 793, 793, 865, 865, 885, 885, 931, 931, 970, 970, 983, 983, 1009, 1009, 1067, 1067, 1100, 1100, 1172, 1172, 1201, 1201, 1218, 1218], "q = (0, 1/2, 1/2)": [103, 103, 108, 108, 120, 120, 205, 205, 241, 241, 295, 295, 320, 320, 328, 328, 363, 363, 376, 376, 419, 419, 435, 435, 462, 462, 477, 477, 524, 524, 547, 547, 571, 571, 580, 580, 609, 609, 617, 617, 653, 653, 667, 667, 727, 727, 746, 746, 796, 796, 852, 852, 866, 866, 893, 893, 953, 953, 1034, 1034, 1093, 1093, 1095, 1095, 1119, 1119, 1134, 1134, 1212, 1212, 1218, 1218], "q = (1/2, 1/2, 1/2)": [104, 104, 111, 111, 120, 120, 216, 216, 232, 232, 288, 288, 320, 320, 345, 345, 353, 353, 376, 376, 401, 401, 442, 442, 469, 469, 484, 484, 524, 524, 544, 544, 563, 563, 591, 591, 598, 598, 635, 635, 636, 636, 672, 672, 722, 722, 763, 763, 778, 778, 859, 859, 870, 870, 889, 889, 952, 952, 1034, 1034, 1092, 1092, 1094, 1094, 1121, 1121, 1134, 1134, 1213, 1213, 1217, 1217]}, "dispersion_cm-1": {"(ζ, 0, 0)": {"ζ = 0": [0, 0, 0, 93, 99, 138, 142, 145, 170, 178, 193, 253, 259, 269, 276, 282, 295, 297, 332, 353, 415, 418, 418, 422, 473, 491, 505, 507, 513, 529, 554, 588, 593, 595, 605, 610, 614, 617, 662, 671, 672, 673, 687, 722, 743, 748, 779, 779, 790, 790, 863, 870, 882, 916, 920, 923, 950, 969, 986, 992, 1010, 1028, 1059, 1059, 1065, 1087, 1101, 1113, 1136, 1149, 1338, 1344], "ζ = 1/4*": [41, 42, 61, 91, 94, 132, 140, 142, 166, 170, 195, 238, 260, 269, 277, 279, 301, 302, 340, 351, 402, 405, 426, 428, 480, 496, 507, 508, 522, 531, 548, 588, 589, 594, 599, 607, 608, 616, 663, 669, 677, 681, 691, 718, 744, 747, 779, 780, 789, 789, 865, 869, 885, 909, 918, 927, 953, 966, 987, 991, 1012, 1025, 1059, 1059, 1069, 1085, 1103, 1111, 1138, 1147, 1339, 1343], "ζ = 1/2": [73, 73, 78, 78, 109, 109, 137, 137, 162, 162, 210, 210, 265, 265, 278, 278, 309, 309, 348, 348, 394, 394, 429, 429, 491, 491, 512, 512, 534, 534, 554, 554, 591, 591, 603, 603, 611, 611, 665, 665, 681, 681, 707, 707, 745, 745, 780, 780, 789, 789, 867, 867, 895, 895, 923, 923, 960, 960, 989, 989, 1018, 1018, 1059, 1059, 1077, 1077, 1107, 1107, 1143, 1143, 1341, 1341]}, "(0, ζ, 0)": {"ζ = 0": [0, 0, 0, 93, 99, 138, 142, 154, 174, 176, 178, 253, 259, 269, 276, 283, 295, 300, 332, 353, 415, 418, 418, 422, 473, 491, 506, 507, 513, 532, 554, 588, 593, 594, 605, 608, 614, 614, 641, 671, 673, 681, 687, 722, 737, 774, 779, 787, 790, 827, 863, 866, 898, 915, 923, 944, 948, 970, 976, 986, 992, 1010, 1045, 1059, 1064, 1101, 1113, 1136, 1149, 1194, 1219, 1346], "ζ = 1/4*": [79, 88, 101, 107, 117, 119, 152, 164, 207, 214, 232, 245, 255, 265, 269, 290, 293, 334, 362, 379, 402, 403, 422, 439, 456, 478, 487, 496, 519, 524, 558, 563, 583, 593, 598, 602, 622, 627, 650, 650, 665, 695, 710, 716, 732, 760, 767, 773, 784, 796, 852, 865, 890, 900, 924, 943, 943, 973, 979, 1002, 1003, 1029, 1042, 1053, 1090, 1114, 1131, 1152, 1165, 1207, 1212, 1289], "ζ = 1/2": [99, 102, 103, 110, 122, 131, 182, 185, 207, 234, 235, 247, 251, 298, 310, 319, 328, 347, 383, 394, 399, 410, 427, 427, 437, 441, 446, 502, 520, 531, 554, 568, 583, 585, 609, 609, 614, 619, 636, 647, 649, 695, 700, 709, 716, 734, 759, 778, 782, 798, 849, 874, 878, 896, 920, 939, 948, 982, 986, 1005, 1009, 1023, 1030, 1069, 1102, 1110, 1159, 1181, 1189, 1208, 1214, 1223]}, "(0, 0, ζ)": {"ζ = 0": [0, 0, 0, 94, 99, 138, 145, 154, 169, 176, 178, 253, 259, 269, 276, 282, 296, 297, 332, 356, 415, 418, 418, 422, 473, 491, 505, 507, 513, 529, 561, 588, 594, 605, 605, 608, 610, 618, 641, 671, 672, 673, 722, 737, 748, 774, 779, 780, 790, 812, 866, 870, 871, 915, 920, 923, 948, 950, 976, 992, 1010, 1028, 1059, 1064, 1065, 1078, 1101, 1114, 1136, 1219, 1221, 1344], "ζ = 1/4*": [81, 87, 97, 111, 116, 119, 162, 169, 216, 222, 234, 240, 268, 270, 273, 279, 282, 329, 349, 358, 390, 408, 422, 430, 470, 476, 494, 501, 515, 557, 559, 560, 589, 604, 606, 613, 621, 631, 657, 658, 672, 675, 705, 722, 723, 737, 752, 760, 772, 810, 819, 826, 894, 929, 929, 938, 953, 990, 993, 1014, 1016, 1023, 1040, 1068, 1092, 1114, 1114, 1143, 1168, 1210, 1212, 1287], "ζ = 1/2": [101, 101, 102, 102, 128, 128, 214, 214, 227, 227, 235, 235, 278, 278, 287, 287, 313, 313, 380, 380, 412, 412, 422, 422, 474, 474, 490, 490, 524, 524, 534, 534, 592, 592, 616, 616, 641, 641, 648, 648, 679, 679, 681, 681, 720, 720, 720, 720, 790, 790, 807, 807, 920, 920, 941, 941, 980, 980, 1012, 1012, 1029, 1029, 1047, 1047, 1130, 1130, 1172, 1172, 1194, 1194, 1210, 1210]}}, "density_of_states": {"bin_width_cm-1": 100, "percent_of_modes": [2, 8, 10, 9, 9, 10, 11, 9, 5, 7, 8, 7, 3, 0]}, "mean_frequency_cm-1": 629, "mean_frequency_by_element_cm-1": {"Ba": 118, "B": 823, "O": 590}, "debye_temperature_of_the_mean_frequency_K": 1206, "widest_gap_cm-1": 0, "zero_point_energy_meV_per_atom": 116.9, "vibrational_free_energy_meV_per_atom": {"50 K": 117, "100 K": 116, "200 K": 112, "298 K": 104, "600 K": 52, "1000 K": -65}, "vibrational_entropy_J_per_K_mol_atoms": {"50 K": 0.5, "100 K": 2.1, "200 K": 6.1, "298 K": 10.4, "600 K": 22.2, "1000 K": 33.3}, "isochoric_heat_capacity_J_per_K_mol_atoms": {"50 K": 1.2, "100 K": 3.6, "200 K": 8.7, "298 K": 13.0, "600 K": 20.2, "1000 K": 23.0}, "isochoric_specific_heat_at_298_K_J_per_g_K": 0.535, "mean_on_site_force_constant_N_per_m": {"Ba": 138, "B": 485, "O": 403}, "rms_displacement_along_one_axis_at_298_K_Å": {"Ba": 0.068, "B": 0.059, "O": 0.063}, "rms_displacement_along_one_axis_at_0_K_Å": {"Ba": 0.034, "B": 0.049, "O": 0.049}, "rms_displacement_by_axis_at_298_K_Å": {"Ba": {"a": 0.069, "b": 0.069, "c": 0.067}, "B": {"a": 0.058, "b": 0.059, "c": 0.059}, "O": {"a": 0.062, "b": 0.064, "c": 0.062}}}, "ground_state": {"method": "r²SCAN", "program": "dft", "energy_above_hull_meV_per_atom": 0, "magnetic_order": "none"}, "notes_on_the_results": {"notes": ["The zone's boundary is listed only where a wave doubles the cell. The softest mode there has 71% of its kinetic energy on Ba and 21% on O. Ba moves furthest.", "The spectrum has no gap wider than 6 cm⁻¹."]}, "run_times": {"this_property": ["r²SCAN single point (24 atoms, 64 k-points): 21 s on 4 vCPUs (AMD EPYC).", "r²SCAN single point, 171 runs: from 6 s (24 atoms, 64 k-points) to 42 s (48 atoms, 32 k-points) on 16 vCPUs, summing to 34 min.", "r²SCAN DFPT permittivity and Born charges with their ground state (24 atoms, 48 k-points, further k-points of its own for the field's response): 12 s on 16 vCPUs (AMD EPYC).", "phonopy, phonon spectrum and thermal properties from given force constants (24 atoms): 5 s on 4 vCPUs (AMD EPYC).", "phonopy, phonon density of states from given force constants (24 atoms): 3 s on 4 vCPUs (AMD EPYC).", "phonopy, phonon dispersion from given force constants (24 atoms): 2 s on 4 vCPUs (AMD EPYC).", "Together these used 9.3 vCPU-hours."]}}